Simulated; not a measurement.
{"reaction": "Ru(PF3)5 → Ru(PF3)4 + PF3", "what": "Loss of PF3 from pentakis(trifluorophosphine)ruthenium as a neutral molecule, in the gas", "ligands": {"PF3": "trifluorophosphine"}, "about": "Each species is calculated as one uncharged molecule in vacuum, in its lowest form found, whatever its form in a real solid, liquid or vapour. Molecules are chosen to fill series, and some have never been made.", "series": ["Loss of PF3 from M(PF3)5 as a neutral molecule, in the gas", "Loss of PF3 from Ru(PF3)ₙ as a neutral molecule, in the gas"], "method": {"program": "The DFT code, in Gaussian basis sets, with all electrons and scalar relativity (X2C).", "structures": "Shapes, conformers and spins were searched with the learned potential OrbMol-v2. The lowest few of each spin were then relaxed in PBE0-D3(BJ), which also gave the harmonic vibrations. That used x2c-TZVPPall on C and H, and the energies' basis on other atoms.", "energies": "Single points on those structures, each with a search for lower electronic states, in x2c-TZVPPall (quadruple zeta from K on) with added diffuse functions, and with no counterpoise correction. Open shells are unrestricted, and so is a singlet where that lowers it. Each species has the spin that is lowest in ωB97M-V, which is the main method. ωB97M(2) is a double hybrid. Its second-order term can fail badly for a partly filled d shell, above all in the first row.", "CCSD(T)": "On restricted Hartree–Fock orbitals, in x2c-TZVPPall, plus MP2's change on going to x2c-QZVPPall with added diffuse functions. Hf to Hg instead have cc-pwCVTZ-PP and cc-pwCVQZ-PP, with core potentials. The valence is correlated, with any shells just under it, and the rest is frozen. It isn't extrapolated to a complete basis.", "thermal_terms": "An ideal gas at 1 bar, of rigid rotors with PBE0-D3(BJ)'s unscaled harmonic vibrations. The entropy of modes under about 100 cm⁻¹ is damped by Grimme's formula. Only one conformer counts, so entropies and free energies of floppy molecules are rough. All the methods share these terms, and the spin–orbit shift.", "charges_and_bond_orders": "Intrinsic charges and spin populations come from the DFT code's own form of intrinsic atomic orbitals, and bond orders are Wiberg–Mayer indices in similar orbitals.", "spin_orbit_coupling": "Its shift is that of self-consistent two-component PBE0, in a triple-zeta basis with spin–orbit core potentials on heavy atoms. A light degenerate radical has its first-order lowering instead, and a free F, Cl or Br atom has its hydride's shift plus that lowering (an atom's from the DFT code's built-in PBE atom)."}, "check_against_measurements": "On 25 measured binding enthalpies of neutral ligands (mostly CO on transition metals, and amines and ethers on group 13), ωB97M-V is off by a mean of 13 kJ/mol (12%), and misses the marks that were set beforehand. Its changes between like molecules are 52% off, and 23 of the 27 clear ones have the right sign. The other methods' mean errors are PBE0-D3(BJ) 14% (a miss), r²SCAN-D4 17% (a miss), ωB97M(2) 27% (a miss), CCSD(T) 9.9% on 18. CCSD(T)'s leaves out 2 cases with a free Cu atom or opposed spins, withheld by a rule made after this check showed that such values can be far off.", "check_of_the_search": "Of 139 random reactions that were searched again, with 2.5 times the effort and other random starts, 0 of 263 species and 2 of 32 saddles came out over 4 kJ/mol lower. The largest fall in a barrier was 41 kJ/mol (13%). The reaction enthalpies moved by a mean of 0.1 kJ/mol (0.04%). That leaves out 1 whose repeat hadn't ended.", "products_less_reactants": {"enthalpy_at_298_K_kJ_per_mol": {"ωB97M-V": 179.2, "PBE0-D3(BJ)": 185.6, "r²SCAN-D4": 184.5, "ωB97M(2)": 190.5, "CCSD(T)": 179.6}, "agreement": "The 5 values agree on its sign. They span 11 kJ/mol, or 6% of ωB97M-V's.", "its_parts_kJ_per_mol": {"ωB97M-V electronic energy": 186.3, "spin–orbit shift": -0.1, "PBE0-D3(BJ) zero-point energy": -7.1, "heating to 298 K": 0.0}, "PBE0-D3(BJ)_entropy_at_298_K_J_per_mol_K": 192, "ωB97M-V_Gibbs_energy_at_1_bar_kJ_per_mol": {"298 K": 122, "500 K": 81, "700 K": 41}, "D3(BJ)_dispersion's_part_of_PBE0's_value_kJ_per_mol": 27.8}, "the_broken_bond_in_PBE0-D3(BJ)": {"ligand": "PF3", "distances_Å": {"Ru–P": 2.235}, "bond_order": 0.69, "relaxed_force_constant_N_per_m": 218, "ligand's_intrinsic_charge_e": 0.14, "ligand's_Bader_charge_e": 0.07, "electronic_energy_to_part_the_unrelaxed_fragments_kJ_per_mol": 254, "their_relaxation_afterwards_kJ_per_mol": {"the rest": -58, "the ligand": -3}}, "ceilings_on_the_rate": {"method": "A rough ceiling, as no path was searched: the equilibrium constant, times the rate at which the two products would rejoin if every collision of hard spheres 5 Å across did so, and at most kT/h. A barrier to rejoining, a change of spin or the need to line up makes the real rate lower, perhaps by powers of ten. It's the forward rate alone, in the high-pressure limit, so a small molecule at a reactor's pressure can be far slower, and a surface far faster. The rates aren't checked against measurements, and an error of 10 kJ/mol changes one 8-fold at 300 °C. The methods share their entropies, whose error can be tenfold too, and isn't in the spread.", "200 °C": {"log10_of_the_rate_per_s": {"ωB97M-V": 0.1, "PBE0-D3(BJ)": -0.6, "r²SCAN-D4": -0.5, "ωB97M(2)": -1.2, "CCSD(T)": 0.1}, "spread_across_methods_in_powers_of_ten": 1.3, "in_ωB97M-V": {"set_by": "the products' parting", "ΔH_kJ_per_mol": 177, "log10_of_the_prefactor_of_exp(−ΔH/RT)_per_s": 19.6}}, "300 °C": {"log10_of_the_rate_per_s": {"ωB97M-V": 3.6, "PBE0-D3(BJ)": 3.0, "r²SCAN-D4": 3.1, "ωB97M(2)": 2.5, "CCSD(T)": 3.5}, "spread_across_methods_in_powers_of_ten": 1.0, "in_ωB97M-V": {"set_by": "the products' parting", "ΔH_kJ_per_mol": 175, "log10_of_the_prefactor_of_exp(−ΔH/RT)_per_s": 19.6}}, "400 °C": {"log10_of_the_rate_per_s": {"ωB97M-V": 6.0, "PBE0-D3(BJ)": 5.5, "r²SCAN-D4": 5.6, "ωB97M(2)": 5.1, "CCSD(T)": 6.0}, "spread_across_methods_in_powers_of_ten": 0.9, "in_ωB97M-V": {"set_by": "the products' parting", "ΔH_kJ_per_mol": 174, "log10_of_the_prefactor_of_exp(−ΔH/RT)_per_s": 19.5}}}, "species": [{"species": "Ru(PF3)5", "name": "pentakis(trifluorophosphine)ruthenium", "formula": "F15P5Ru", "spin": "singlet", "spins_tried": ["singlet", "triplet"], "starts_relaxed": {"by the learned potential": 22, "by DFT, until clearly higher": 4}, "in_PBE0-D3(BJ)": {"bonds_to_the_centre": [{"ligand": "PF3", "count": 2, "distances_Å": {"Ru–P": 2.234}, "bond_order": 0.69, "relaxed_force_constant_N_per_m": 219, "ligand's_intrinsic_charge_e": 0.14}, {"ligand": "PF3", "count": 3, "distances_Å": {"Ru–P": 2.22}, "bond_order": 0.68, "relaxed_force_constant_N_per_m": 220, "ligand's_intrinsic_charge_e": 0.0}], "angles_degrees": {"P–Ru–P": [90, 120, 180]}, "centre's_charge_e": {"intrinsic": -0.3, "Bader": -0.12}, "dipole_moment_D": 0.01, "highest_filled_level_eV": -7.51, "orbital_gap_eV": 6.12, "zero_point_energy_kJ_per_mol": 143.1, "entropy_at_298_K_J_per_mol_K": 701, "strongest_harmonic_infrared_bands_[cm⁻¹,km/mol]": [[510, 692], [856, 995], [877, 315], [907, 1193], [929, 1203]], "atoms_Å": "Ru 0.000 0.000 0.000; F 3.008 0.802 -1.027; P 1.965 1.060 0.091; F 2.883 0.835 1.321; F 1.981 2.611 0.070; F -2.252 -2.012 -1.278; P -1.965 -1.062 -0.087; F -3.268 -0.223 -0.140; F -2.352 -2.018 1.071; F 0.401 -3.260 0.004; P 1.051 -1.907 -0.433; F 2.481 -2.145 0.153; F 1.382 -2.323 -1.902; F 0.443 1.866 -2.665; P -0.633 1.315 -1.672; F -1.656 0.778 -2.726; F -1.346 2.678 -1.396; F 0.042 -0.303 3.291; P -0.415 0.596 2.098; F -1.895 0.787 2.562; F 0.167 1.940 2.644"}}, {"species": "Ru(PF3)4", "name": "tetrakis(trifluorophosphine)ruthenium", "formula": "F12P4Ru", "spin": "singlet", "spins_tried": ["singlet", "triplet"], "electronic_energies_of_other_low_spins_over_this_one_kJ_per_mol": {"triplet": {"ωB97M-V": 43.1, "PBE0-D3(BJ)": 36.2, "r²SCAN-D4": 32.3, "ωB97M(2)": 51.6}}, "starts_relaxed": {"by the learned potential": 22, "by DFT, until clearly higher": 8}, "in_PBE0-D3(BJ)": {"bonds_to_the_centre": [{"ligand": "PF3", "count": 2, "distances_Å": {"Ru–P": 2.231}, "bond_order": 0.73, "relaxed_force_constant_N_per_m": 191, "ligand's_intrinsic_charge_e": 0.15}, {"ligand": "PF3", "count": 2, "distances_Å": {"Ru–P": 2.179}, "bond_order": 0.84, "relaxed_force_constant_N_per_m": 222, "ligand's_intrinsic_charge_e": 0.06}], "angles_degrees": {"P–Ru–P": [92, 94, 129, 166]}, "centre's_charge_e": {"intrinsic": -0.4, "Bader": -0.05}, "dipole_moment_D": 1.32, "highest_filled_level_eV": -7.09, "orbital_gap_eV": 3.82, "zero_point_energy_kJ_per_mol": 113.5, "entropy_at_298_K_J_per_mol_K": 620, "strongest_harmonic_infrared_bands_[cm⁻¹,km/mol]": [[854, 628], [876, 301], [889, 519], [910, 1043], [925, 305]], "atoms_Å": "Ru 0.000 0.000 0.000; F 1.467 0.060 2.910; P 0.152 0.456 2.178; F -0.841 -0.261 3.140; F 0.004 1.902 2.713; F -2.544 1.297 -1.398; P -2.090 0.614 -0.069; F -2.528 1.750 0.914; F -3.353 -0.296 0.115; F -1.336 -0.984 -2.908; P -0.063 -0.966 -2.016; F 0.964 -0.648 -3.140; F 0.173 -2.500 -1.904; F 1.755 1.918 -1.829; P 1.780 1.172 -0.457; F 3.257 0.656 -0.551; F 2.067 2.411 0.453"}}, {"species": "PF3", "name": "phosphorus trifluoride", "formula": "F3P", "smiles": "FP(F)F", "spin": "singlet"}], "run_times": ["search over shapes, conformers and spins, with the learned potential OrbMol-v2, 3 runs (4 to 21 atoms): 13 to 97 s each on 4 vCPUs (AMD EPYC, Intel Xeon).", "PBE0-D3(BJ) relaxations and vibrations, in the DFT code, 2 runs (17 to 21 atoms): 1,148 to 4,042 s each on 16 vCPUs (AMD EPYC).", "single points in four functionals, with PBE0's charges and bond orders, in the DFT code, 3 runs (17 to 21 atoms): 90 to 274 s each on 16 vCPUs (AMD EPYC).", "PBE0-D3(BJ) relaxations and vibrations, in the DFT code (4 atoms): 23 s on 4 vCPUs (AMD EPYC).", "single points in four functionals, with PBE0's charges and bond orders, in the DFT code (4 atoms): 13 s on 4 vCPUs (AMD EPYC).", "PBE0 single points without and with spin–orbit coupling, in the DFT code (21 atoms): 44 s on 16 vCPUs (AMD EPYC).", "CCSD(T) in a triple-zeta basis, and MP2 in a quadruple-zeta one, in the DFT code, 2 runs (17 to 21 atoms): 59 to 147 s each on one H200.", "PBE0 single points without and with spin–orbit coupling, in the DFT code (17 atoms): 28 s on 8 vCPUs (AMD EPYC).", "PBE0 single points without and with spin–orbit coupling, in the DFT code (4 atoms): 4 s on 4 vCPUs (AMD EPYC).", "CCSD(T) in a triple-zeta basis, and MP2 in a quadruple-zeta one, in the DFT code (4 atoms): 8 s on 4 vCPUs (AMD EPYC).", "PBE0-D3(BJ) single points of the two unrelaxed fragments, in the DFT code (17 atoms): 113 s on 8 vCPUs (AMD EPYC)."]}